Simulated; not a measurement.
{"series": "Capture at the levels of Se_Si in silicon", "what_changes": "the charge", "about": "These values are gathered from the members' own records, and the series may have further members that aren't given here. A pair of members is compared in the methods that have both. The methods disagree on it if two put it in opposite orders, each by more than any stated margin, and it's otherwise too close to tell if one is within that margin. Signs are counted likewise. A percentage is null where the mean size is within the margin. Agreement between methods doesn't show that they're right.", "quantities": [{"quantity": "the level above the valence band, in eV", "methods_and_checks": ["DFT, in supercells of 120 to 224 sites, with the screened hybrid HSE06, r²SCAN with 1/ε∞ of exact exchange (DD-r²SCAN), the middle-range hybrid HISS and plain r²SCAN. Each has its own band edges and its own curves, along the line between the two charges' minima. A small v is a vacancy. HSE06's levels passed their lab check, missing 55 measured ones, mostly in Si, Ge and GaN, by 0.13 eV on average (10% of the gap), while HISS's and r²SCAN's failed it. HSE06's differences within a host missed by 0.14 eV, nearly their own mean size, its only three in oxides were about 0.4 eV too shallow, and no gate oxide or silicon nitride was checked."], "members": [{"member": "(+2/+1)", "HSE06": 0.53, "DD-r²SCAN": 0.46, "HISS": 0.8, "r²SCAN": 0.21}, {"member": "(+1/0)", "HSE06": 0.9, "DD-r²SCAN": 0.86, "HISS": 1.19, "r²SCAN": 0.58}], "agreement": {"margin": 0.03, "all methods": {"on_each_member's_sign": {"agree": 2, "disagree": 0}, "on_each_pair's_order": {"agree": 1, "disagree": 0}}, "DD-r²SCAN against HSE06": {"on_each_member's_sign": {"agree": 2, "disagree": 0}, "on_each_pair's_order": {"agree": 1, "disagree": 0}, "mean_difference": -0.055, "mean_absolute_difference_as_percent_of_the_mean_size": 7.7, "mean_absolute_difference_in_changes_between_members_as_percent_of_their_mean_size": 8.1}, "HISS against HSE06": {"on_each_member's_sign": {"agree": 2, "disagree": 0}, "on_each_pair's_order": {"agree": 1, "disagree": 0}, "mean_difference": 0.28, "mean_absolute_difference_as_percent_of_the_mean_size": 39.2, "mean_absolute_difference_in_changes_between_members_as_percent_of_their_mean_size": 5.4}, "r²SCAN against HSE06": {"on_each_member's_sign": {"agree": 2, "disagree": 0}, "on_each_pair's_order": {"agree": 1, "disagree": 0}, "mean_difference": -0.32, "mean_absolute_difference_as_percent_of_the_mean_size": 44.8, "mean_absolute_difference_in_changes_between_members_as_percent_of_their_mean_size": 0.0}}}, {"quantity": "the mean of the two charges' relaxation energies, in eV", "methods_and_checks": ["DFT, in supercells of 120 to 224 sites, with the screened hybrid HSE06, r²SCAN with 1/ε∞ of exact exchange (DD-r²SCAN), the middle-range hybrid HISS and plain r²SCAN. Each has its own band edges and its own curves, along the line between the two charges' minima. A small v is a vacancy. These missed their lab check: 20 in HSE06, mostly in GaN, were too large by 0.17 eV on average (53% of their mean), as an offset and not a factor, though changes within a host were good to 28%."], "members": [{"member": "(+2/+1)", "HSE06": 0.03, "DD-r²SCAN": 0.03, "HISS": 0.03, "r²SCAN": 0.03}, {"member": "(+1/0)", "HSE06": 0.02, "DD-r²SCAN": 0.02, "HISS": 0.02, "r²SCAN": 0.02}], "agreement": {"margin": 0.03, "all methods": {"on_each_member's_sign": {"agree": 0, "disagree": 0, "too_close_to_tell": 2}, "on_each_pair's_order": {"agree": 0, "disagree": 0, "too_close_to_tell": 1}}, "DD-r²SCAN against HSE06": {"on_each_member's_sign": {"agree": 0, "disagree": 0, "too_close_to_tell": 2}, "on_each_pair's_order": {"agree": 0, "disagree": 0, "too_close_to_tell": 1}, "mean_difference": 0.0, "mean_absolute_difference_as_percent_of_the_mean_size": null, "mean_absolute_difference_in_changes_between_members_as_percent_of_their_mean_size": null}, "HISS against HSE06": {"on_each_member's_sign": {"agree": 0, "disagree": 0, "too_close_to_tell": 2}, "on_each_pair's_order": {"agree": 0, "disagree": 0, "too_close_to_tell": 1}, "mean_difference": 0.0, "mean_absolute_difference_as_percent_of_the_mean_size": null, "mean_absolute_difference_in_changes_between_members_as_percent_of_their_mean_size": null}, "r²SCAN against HSE06": {"on_each_member's_sign": {"agree": 0, "disagree": 0, "too_close_to_tell": 2}, "on_each_pair's_order": {"agree": 0, "disagree": 0, "too_close_to_tell": 1}, "mean_difference": 0.0, "mean_absolute_difference_as_percent_of_the_mean_size": null, "mean_absolute_difference_in_changes_between_members_as_percent_of_their_mean_size": null}}}]}